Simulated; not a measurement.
{"step": "CHC* → C2* + H*", "covered_by": "Si*, 18 in the cell, or 11.7 a nm²", "face": "NbSi₂(10-12)", "about": "Part of a network of reactions for the thermal atomic layer deposition of NbSi2 on itself. The slab was cut from the crystal at rev-vdW-DF2's lattice (a = 4.810, c = 6.607 Å), and is 7.6 Å thick, with its lowest 52% of atoms held and Si outermost. In rev-vdW-DF2 it had the lowest surface energy, by only 1 to 3%, of 24 endings of 6 low-index faces that aren't polar, each in its smallest cell, at chemical potentials midway between those of the film's equilibria with its two neighbouring solids. In rev-vdW-DF2's tests of this slab with Cl, CO and an adatom, a finer k-mesh than the energies' moved an energy of adsorption by up to 0.006 eV (0.5%), a wider cell (where the site was the same) by 0.01 eV (1.0%), and more held layers by 0.03 eV (2.5%), where the percentages are of those energies' mean size.", "method": "Plane-wave PAW DFT in our DFT code. rev-vdW-DF2 made the structures and vibrations, from starts that learned potentials proposed, and r²SCAN+rVV10, optB88-vdW and RPBE are single points on those structures. optB88-vdW is close kin to rev-vdW-DF2, so their agreement shows little. RPBE has no dispersion, so it binds large fragments too weakly, to the slab and to each other. A star marks what is adsorbed. Energies are electronic, with no zero-point energy unless they say so. PET-MAD ran with D3 dispersion. The slab is Nb27Si60, with its lowest 45 atoms held, in a cell of 1.53 nm² by 25 Å, with a dipole correction. Its k-mesh is 2×2 shifted for structures and 3×3 shifted for energies, which are extrapolated from a Gaussian smearing of 0.2 eV. Each energy had a search for lower electronic states. rev-vdW-DF2's also tested for a magnet, and the other methods have spin only where it found one. In a bond or a structure the slab's atoms are marked (s) and the layer's (l), and z is from the slab's highest atom under the layer alone. Atoms count as bonded within 1.22 times the sum of their covalent radii plus 0.1 Å, and hollows of different stacking aren't told apart. Wavenumbers are with the slab held still, so by the reduced mass the stretch of a bond to one of its atoms is too low, by up to about half where that atom is much the lighter. The layer is held still too, so the stretch of a heavy atom's bond to one of its light atoms can be several times too low. The layer serves as the surface. Its atoms stay near their places in the lowest arrangement found in which all touch the slab, and none of the slab's moves by over about 1.8 Å. Each energy is taken against that layer alone. Whatever the equation names is added to the whole layer. Whether such a layer would form, or last at a process's temperature, isn't tested here. Each reactant and product is at its lowest found, in a cell of its own with the whole layer.", "the_layer_alone_in_rev-vdW-DF2": {"copies_by_their_bonds": {"Si to 1 Nb and 1 Si": 6, "Si to 1 Nb and 2 Si": 3, "Si to 1 Si": 2, "Si to 2 Nb and 2 Si": 1, "Si to 1 Nb and 3 Si": 1, "Si to 3 Si": 1, "Si to 2 Nb and 1 Si": 1, "Si to 2 Nb and 3 Si": 1, "Si to 1 Nb and 4 Si": 1, "Si to 2 Si": 1}, "contacts_of_bonding_length_between_copies": {"Si–Si": 20}, "it_rebuilds_the_face": "It moves atoms of the slab by up to about 0.9 Å."}, "search": "The learned potential PET-MAD began 18 scans and 40 guesses with the bonds half made, and refined the lowest. DFT tried 2 of its lowest paths, and a lower one may exist. Moves between sites are taken to be faster than the step.", "known_errors": ["Against 15 barriers of small molecules on Ru, Rh, Ir and NiAl, derived from measurements (three are those of functionals that match molecular beams, one of them RPBE), the mean absolute error was 0.41 eV (46% of the mean size) in rev-vdW-DF2, 0.50 (55%) in r²SCAN+rVV10, 0.35 (39%) in optB88-vdW and 0.16 (18%) in RPBE. On average rev-vdW-DF2 put the 7 from the gas 0.56 eV (77%) too low, the 5 splittings on the surface 0.29 eV (31%) too low and the 3 recombinations 0.28 eV (22%) too high. In rev-vdW-DF2, 29 differences between them of over 0.2 eV (0.87 on average) were 58% off, and 86% had the right sign. So rev-vdW-DF2 missed our pass mark (0.2 eV and 25%, with differences under 50% off and 85% right in sign). RPBE met it. Trends between faces are barely tested. No measured case had a halogen, a precursor or a large ligand, or was on Mo or a silicide.", "That check is of clean faces. Among spectators only two values were checked, water's binding among O on Ru and CO's barrier to burning among O on Rh (with 0.44 of a layer, against the measured 0.5), and the mean absolute error was 0.18 eV (20% of the mean size) in rev-vdW-DF2, 0.33 (37%) in r²SCAN+rVV10, 0.18 (21%) in optB88-vdW and 0.27 (30%) in RPBE. These are too few for a pass.", "A lower arrangement may exist. A fragment that is no step's reactant has seldom had such a start.", "Of 161 random states and tops on covered faces, a search twice as long from another seed found one lower by over 0.1 eV for 29 (18%), by 1.12 eV at most, and only a higher one for 25. It found one for 1 of the 2 that had none.", "In 14 random cases with no spin in the narrower cells, VASP's r²SCAN+rVV10 gave the saddles' heights over their two ends within 0.008 eV of this program's on average (1.0% of their mean size), and 0.04 eV at worst."], "outcome": "The top is a saddle that was converged on DFT's forces, with a negative curvature along its mode. DFT relaxations from its two sides gave the structures before and after it. Those could stop at 0.05 eV/Å, so either may be a shelf and no true minimum.", "top_above_the_reactants_eV": {"covered": {"rev-vdW-DF2": 1.96, "r²SCAN+rVV10": 2.02, "optB88-vdW": 2.06, "RPBE": 1.88, "range": "0.18 eV, 9% of their mean size (0.10 eV without RPBE)"}, "clean": {"rev-vdW-DF2": 1.63, "r²SCAN+rVV10": 1.78, "optB88-vdW": 1.67, "RPBE": 1.72}}, "top_above_the_products_eV": {"covered": {"rev-vdW-DF2": 1.62, "r²SCAN+rVV10": 1.8, "optB88-vdW": 1.58, "RPBE": 1.56, "range": "0.24 eV, 15% of their mean size (0.22 eV without RPBE)"}, "clean": {"rev-vdW-DF2": 0.95, "r²SCAN+rVV10": 1.06, "optB88-vdW": 0.93, "RPBE": 0.94}}, "reaction_energy_eV": {"covered": {"rev-vdW-DF2": 0.33, "r²SCAN+rVV10": 0.22, "optB88-vdW": 0.47, "RPBE": 0.32, "range": "0.25 eV, 75% of their mean size (0.25 eV without RPBE)", "signs": "agree"}, "clean": {"rev-vdW-DF2": 0.69, "r²SCAN+rVV10": 0.72, "optB88-vdW": 0.74, "RPBE": 0.78}}, "rise_of_the_top_from_the_clean_face_eV": {"rev-vdW-DF2": 1.22, "r²SCAN+rVV10": 1.08, "optB88-vdW": 1.2, "RPBE": 1.16, "range": "0.14 eV, 12% of their mean size (0.14 eV without RPBE)", "signs": "agree"}, "rates": {"about": "By transition-state theory, at kT/h over the highest in free energy of the top and the two sides, with no tunnelling, diffusion or count of equivalent paths. Where two fragments meet, a constant is per site, and is to be multiplied by both coverages. The adsorbate's atoms vibrate harmonically on a rigid slab, with imaginary modes and those under 50 cm⁻¹ raised to that, which understates the entropy of what is loosely bound. They leave out the layer's own vibrations and the entropy of its arrangements.", "°C": [200, 300, 400], "forward": {"rev-vdW-DF2_zero_point_change_to_the_top_eV": -0.19, "rev-vdW-DF2_prefactor_over_the_top_at_300_°C_per_s": "3.6e+13", "log10_rate_constant_per_s": {"rev-vdW-DF2": [-5.3, -1.9, 0.5], "r²SCAN+rVV10": [-6.1, -2.5, 0.0], "optB88-vdW": [-6.4, -2.8, -0.3], "RPBE": [-4.5, -1.3, 1.0], "range": [1.9, 1.5, 1.3], "range_without_RPBE": [1.1, 0.9, 0.8]}}, "backward": {"rev-vdW-DF2_zero_point_change_to_the_top_eV": -0.09, "rev-vdW-DF2_prefactor_over_the_top_at_300_°C_per_s": "1.5e+13", "log10_rate_constant_per_s": {"rev-vdW-DF2": [-3.2, -0.3, 1.8], "r²SCAN+rVV10": [-5.1, -1.9, 0.4], "optB88-vdW": [-2.8, 0.0, 2.1], "RPBE": [-2.6, 0.2, 2.2], "range": [2.5, 2.1, 1.8], "range_without_RPBE": [2.3, 1.9, 1.7]}}}, "in_rev-vdW-DF2": {"apart": {"CHC*": "C to 3 Si; C to 2 Si", "C2*": "C to 1 Nb and 2 Si; C to 2 Si", "H*": "H to 1 Si"}, "along_the_path": {"before": {"eV_against_the_top_on_the_structures_mesh": -1.58, "parting_C2–H3_Å": 1.1, "bonded": "C to 2 Si; C to 1 Si"}, "top": {"eV_against_the_top_on_the_structures_mesh": 0.0, "parting_C2–H3_Å": 1.54, "bonded": "C to 2 Si; C to 1 Si; H to 1 Si"}, "after": {"eV_against_the_top_on_the_structures_mesh": -0.33, "parting_C2–H3_Å": 2.67, "bonded": "C to 2 Si (×2); H to 1 Si"}}, "at_the_top": {"bonds_to_the_slab_Å": {"C1–Si(l)": [1.84], "C1–Si(s)": [2.1], "C2–Si(l)": [1.88], "H3–Si(l)": [1.71]}, "own_bonds_Å": {"C1–C2": 1.29}, "bader_charge_e": -2.04, "bader_charges_e": {"C1": -1.13, "C2": -0.73, "H3": -0.18}, "work_function_eV": {"the_layer_alone": 4.7, "with_it": 4.57}, "wavenumbers_cm-1": "891i 201 261 332 504 618 758 888 1674", "structure_Å": "C1 0.00 0.00 1.76; C2 1.25 0.13 2.03; H3 2.14 -1.12 1.90; Si(s) 0.44 0.16 -0.28; Si(l) -1.65 -0.30 1.01; Si(l) 2.38 1.63 2.13; Si(l) 3.13 -2.44 1.44"}}, "doubts": ["Some of these results are doubtful; see the notes after them."], "notes_on_the_results": {"doubts": ["CHC* moves distant atoms of the slab or the layer by up to 0.56 Å, so its energy may include a change of the face itself.", "C2* moves distant atoms of the slab or the layer by up to 0.6 Å, so its energy may include a change of the face itself.", "The top moves an atom of the slab or the layer by 0.95 Å, so it doesn't simply lie on the face as that was cut."]}, "run_times": ["a search for a fragment's layers with the learned potential PET-MAD (120 atoms): 4,608 s on 16 vCPUs (AMD EPYC).", "anneals by molecular dynamics, and relaxations with a learned potential, and not DFT (105 atoms): 110 s on one shared H100.", "relaxations with a learned potential, and not DFT (105 atoms): 2 s on one shared H100.", "rev-vdW-DF2 relaxation of a slab in our DFT code, 5 runs (105 atoms): 64 to 127 s each on 16 vCPUs (AMD EPYC, Intel Xeon).", "rev-vdW-DF2 single point on a slab in our DFT code, with a search for lower electronic states, 3 runs (105 to 108 atoms): 30 to 543 s each on 16 vCPUs (AMD EPYC, Intel Xeon).", "a search for a fragment's poses with the learned potential PET-MAD (108 atoms): 254 s on 16 vCPUs (Intel Xeon).", "a search for a step's saddles with the learned potential PET-MAD (108 atoms): 627 s on 16 vCPUs (Intel Xeon).", "rev-vdW-DF2 search for a saddle and its ends in our DFT code, with the learned potential PET-MAD choosing the steps (108 atoms): 2,445 s on 16 vCPUs (Intel Xeon).", "r²SCAN+rVV10 single point on a slab in our DFT code, with a search for lower electronic states, 2 runs (105 to 108 atoms): 124 to 240 s each on 16 vCPUs (AMD EPYC, Intel Xeon).", "optB88-vdW single point on a slab in our DFT code, with a search for lower electronic states, 2 runs (105 to 108 atoms): 47 to 134 s each on 16 vCPUs (AMD EPYC, Intel Xeon).", "RPBE single point on a slab in our DFT code, with a search for lower electronic states, 2 runs (105 to 108 atoms): 38 to 87 s each on 16 vCPUs (AMD EPYC, Intel Xeon).", "rev-vdW-DF2 force constants of an adsorbate by finite differences in our DFT code (108 atoms): 297 s on 16 vCPUs (Intel Xeon)."]}